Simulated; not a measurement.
{"formula": "Rh3Zn2Ga", "space_group": "P4/mmm", "property": "electric field gradients and quadrupole couplings", "method": {"name": "r²SCAN", "program": "dft", "known_error": "In our tests on 74 crystals, 83 quadrupole couplings of various elements lay typically 10% from the measured ones, and within 25% four times in five, though small ones can be far off."}, "notes": ["The gradients are for atoms at rest. Vzz is the tensor's principal value of largest size. A coupling is the size of eQVzz/h, for the isotope's tabulated quadrupole moment Q (Stone, IAEA, INDC(NDS)-0833, 2021). A site's number counts its element's sites in the structure's order."], "caution": "Some of these results are doubtful; see the notes after them.", "values": {"sites": {"Rh1": {"Vzz_1e21_V_per_m2": 0.9, "asymmetry": 0.0}, "Rh2": {"Vzz_1e21_V_per_m2": -0.7, "asymmetry": 0.0}, "Zn": {"Vzz_1e21_V_per_m2": 0.36, "asymmetry": 0.0, "isotope": "67Zn", "quadrupole_coupling_size_MHz": 1.05, "highest_NQR_line_MHz": 0.315}, "Ga": {"Vzz_1e21_V_per_m2": -0.96, "asymmetry": 0.0, "Vzz_axis": "along c", "isotope": "69Ga", "quadrupole_coupling_size_MHz": 3.96, "highest_NQR_line_MHz": 1.98}}}, "structure": {"cell": {"a": 2.988, "c": 8.964}, "sites": [["Rh", "1a", 0, 0, 0], ["Rh", "2g", 0, 0, 0.3369], ["Zn", "2h", 0.5, 0.5, 0.1639], ["Ga", "1d", 0.5, 0.5, 0.5]], "relaxed_in": "r²SCAN", "starting_structure": "a calculated one from the Alexandria database"}, "ground_state": {"method": "r²SCAN", "program": "dft", "energy_above_hull_meV_per_atom": 12, "magnetic_order": "none"}, "notes_on_the_results": {"notes": ["By Löwdin's projections, Ga's p orbital along the axis of Vzz holds 0.85 electrons, and the two across it 0.73 each on average. These counts move charge from anions to cations, so they compare only between sites with like neighbours, and to about 0.03 electron. In our tests an imbalance of under 0.2 electron followed the gradient poorly.", "At Rh1, Rh2 and Zn, a coarser mesh of k-points may change the gradient by up to a quarter, or by 0.04 × 10²¹ V/m² where it is small.", "The remaining notes are on the crystal's structure and ground state.", "The crystal lies 12 meV per atom above another structure of this formula, one built by analogy with a form of Sc₂Rh₃Ga, in space group P-3m1."]}, "run_times": {"this_property": ["r²SCAN single point with electric field gradients (6 atoms, 4,800 k-points): 14 s on 16 vCPUs (AMD EPYC).", "r²SCAN single point with electric field gradients (6 atoms, 2,250 k-points): 18 s on 4 vCPUs (AMD EPYC).", "r²SCAN single point (6 atoms, 1,152 k-points): 17 s on 4 vCPUs (AMD EPYC).", "Together these used 6.1 vCPU-minutes."]}}